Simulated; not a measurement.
{"material": "Ge/Al₀.₅Ga₀.₅As₀.₉₃₇₅P₀.₀₆₂₅ on GaAs(110)", "family": "junctions between semiconductors of different families", "design": {"substrate": "GaAs", "face": "110", "first": "Ge", "second": "Al0.5Ga0.5As0.9375P0.0625"}, "junction": "Ge/Al₀.₅Ga₀.₅As₀.₉₃₇₅P₀.₀₆₂₅ on GaAs(110)", "substrate": "GaAs", "face": "110", "method": "VASP. Each layer is strained to the substrate's lattice and relaxed in r²SCAN+rVV10. Its band edges are HSE06's, plus the shift that spin–orbit coupling gives the valence edge in r²SCAN. A superlattice of the two, relaxed in r²SCAN, lines them up. An alloy's conduction edge is the centre of its lowest unfolded valley. Its valence edge comes from the centre of its cell's three top levels, split again by the standard three-band formula, with its parents' calculated splitting under this strain and the cell's own strength of spin–orbit coupling.", "check_against_measurements": {"summary": "Against 14 measured junctions between families, the barrier for holes missed by 0.38 eV on average and by up to 0.75. Ten have germanium or its tin alloy as one side, six of them from one laboratory, and all ten steps came out too large in size. Only two join a III–V to a II–VI, and both came out about 0.2 eV too small. The other two, with silicon and copper chloride, came out 0.6 eV too small, and silicon-rich layers were left out of these rules after that was seen. Ten were measured on (001), where the offset depends on the interface's make-up, and all were calculated on (110). Barriers for electrons missed by 0.34 on average, their changes were no better than predicting none, and the gaps weren't scored.", "properties": {"barrier for holes": {"bar": "missed, with values 0.38 eV off on average against a bar of 0.34, though its error in a change is 0.17 where predicting no change has 0.49", "least_change_taken_as_resolved": "0.65 eV"}}, "failed": {"barrier for electrons": "an error in a change of 0.34 eV, against a bar of 0.17 and 0.33 for predicting no change"}}, "limits": "The atoms are at rest and the interfaces abrupt. Each layer is taken as coherent and uniform, whether or not it could be grown so. This method's gaps are mostly too small, by up to about 0.3 eV in cubic III–V compounds, 0.5 in cubic II–VI ones and 0.9 in ZnO, so it can close a narrow gap that is really open. Real interfaces between families mix and dope each other, which is left out. Against the centre of the top levels in cells of 256 atoms, in r²SCAN without spin–orbit coupling, an alloy's valence edge was mostly within 0.04 eV, but up to 0.12 too low in alloys of very unlike anions, whose highest, partly localised level lay up to 0.18 above it. The small cell also mixes the valleys, so the conduction edge can lie 0.3 eV above the cell's lowest level, and is then uncertain by about 0.1.", "definition": "A barrier is the step in energy that a carrier meets in passing from the first layer into the second, as the mean of the superlattice's two interfaces. For electrons it is the second layer's conduction edge less the first's, and for holes the first layer's valence edge less the second's.", "barriers_eV": {"HSE06": {"electrons": 0.288, "holes": 0.96}, "HSE06 with spin–orbit coupling": {"electrons": 0.288, "holes": 0.961}}, "alignment_as_calculated": "of type I, with both carriers in the first layer, though its smaller barrier is near enough to zero for the method's error to change the type", "first_layer": {"material": "Ge", "cell": "four atoms", "unstrained_a_by_Vegards_law_A": 5.65, "mean_strain_in_plane_percent": 0.02, "strain_along_growth_axis_percent": 0.04, "mean_tensile_stress_in_plane_GPa": -0.0, "mean_bond_lengths_A": {"Ge–Ge": 2.447}, "band_gap_eV": {"HSE06": 0.806, "HSE06 with spin–orbit coupling": 0.711}, "HSE06_valleys_above_conduction_edge_eV": {"L": [0.0, 0.0, -0.0, -0.0], "Γ": [0.08], "Δ": [0.24, 0.24, 0.24], "X": [0.44, 0.44, 0.44]}, "r2SCAN_splitting_of_top_two_valence_bands_eV": 0.002, "structure_before_relaxing": {"cell_A": [[3.996, 0.0, 0.0], [0.0, 5.651, 0.0], [0.0, 0.0, 3.995]], "symbols": ["Ge", "Ge", "Ge", "Ge"], "positions_A": [[0.0, 0.0, 0.999], [0.0, 1.413, 2.996], [1.998, 2.826, 2.996], [1.998, 4.238, 0.999]]}, "structure_after_relaxing": {"cell_A": [[3.996, 0.0, 0.0], [0.0, 5.651, 0.0], [0.0, 0.0, 3.997]], "symbols": ["Ge", "Ge", "Ge", "Ge"], "positions_A": [[0.0, 0.0, 0.999], [-0.0, 1.413, 2.998], [1.998, 2.826, 2.998], [1.998, 4.238, 0.999]]}}, "second_layer": {"material": "Al0.5Ga0.5As0.9375P0.0625", "cell": "one special quasirandom structure of 32 atoms", "unstrained_a_by_Vegards_law_A": 5.645, "mean_strain_in_plane_percent": 0.11, "strain_along_growth_axis_percent": -0.03, "mean_tensile_stress_in_plane_GPa": 0.2, "mean_bond_lengths_A": {"Al–As": 2.45, "Al–P": 2.387, "Ga–As": 2.45, "Ga–P": 2.392}, "band_gap_eV": {"HSE06": 2.055, "HSE06 with spin–orbit coupling": 1.96}, "HSE06_valleys_above_conduction_edge_eV": {"X": [0.01, 0.01, 0.0], "Δ": [0.08, 0.08, 0.07], "Γ": [0.1], "L": [0.23, 0.22, 0.23, 0.23]}, "splitting_of_top_two_valence_bands_from_its_parents_under_this_strain_eV": 0.008, "small_cells_own_highest_level_above_the_valence_edge_eV": 0.0, "structure_before_relaxing": {"cell_A": [[7.992, 0.0, 0.0], [0.0, 11.302, 0.0], [0.0, 0.0, 7.978]], "symbols": ["Al", "As", "Al", "As", "Al", "As", "Al", "As", "Al", "As", "Ga", "As", "Ga", "As", "Al", "As", "Al", "As", "Ga", "As", "Ga", "As", "Al", "As", "Ga", "As", "Ga", "P", "Ga", "As", "Ga", "As"], "positions_A": [[0.0, 0.0, 0.997], [0.0, 1.413, 2.992], [1.998, 2.826, 2.992], [1.998, 4.238, 0.997], [0.0, 0.0, 4.986], [0.0, 1.413, 6.981], [1.998, 2.826, 6.981], [1.998, 4.238, 4.986], [0.0, 5.651, 0.997], [0.0, 7.064, 2.992], [1.998, 8.476, 2.992], [1.998, 9.889, 0.997], [0.0, 5.651, 4.986], [0.0, 7.064, 6.981], [1.998, 8.476, 6.981], [1.998, 9.889, 4.986], [3.996, 0.0, 0.997], [3.996, 1.413, 2.992], [5.994, 2.826, 2.992], [5.994, 4.238, 0.997], [3.996, 0.0, 4.986], [3.996, 1.413, 6.981], [5.994, 2.826, 6.981], [5.994, 4.238, 4.986], [3.996, 5.651, 0.997], [3.996, 7.064, 2.992], [5.994, 8.476, 2.992], [5.994, 9.889, 0.997], [3.996, 5.651, 4.986], [3.996, 7.064, 6.981], [5.994, 8.476, 6.981], [5.994, 9.889, 4.986]]}, "structure_after_relaxing": {"cell_A": [[7.992, 0.0, 0.0], [0.0, 11.302, 0.0], [0.0, 0.0, 7.981]], "symbols": ["Al", "As", "Al", "As", "Al", "As", "Al", "As", "Al", "As", "Ga", "As", "Ga", "As", "Al", "As", "Al", "As", "Ga", "As", "Ga", "As", "Al", "As", "Ga", "As", "Ga", "P", "Ga", "As", "Ga", "As"], "positions_A": [[-0.048, -0.042, 0.999], [-0.006, 1.403, 2.982], [1.999, 2.82, 2.987], [1.997, 4.239, 0.997], [-0.003, 0.005, 4.986], [-0.006, 1.401, 6.994], [1.999, 2.816, 6.989], [1.998, 4.24, 4.989], [-0.001, 5.654, 0.998], [-0.007, 7.077, 2.985], [1.999, 8.477, 2.993], [1.998, 9.895, 0.998], [-0.007, 5.665, 4.986], [-0.006, 7.077, 6.991], [1.998, 8.478, 6.986], [1.997, 9.892, 4.989], [4.044, -0.045, 0.999], [4.001, 1.401, 2.98], [5.991, 2.827, 2.995], [5.995, 4.239, 0.996], [4.0, -0.0, 4.985], [4.002, 1.399, 6.995], [5.992, 2.82, 6.984], [5.994, 4.239, 4.991], [3.998, 5.652, 0.999], [4.003, 7.076, 2.986], [5.993, 8.508, 2.955], [5.995, 9.883, 0.998], [4.004, 5.663, 4.987], [4.002, 7.076, 6.99], [5.992, 8.506, 7.022], [5.995, 9.89, 4.988]]}}, "superlattice_before_relaxing": {"cell_A": [[7.992, 0.0, 0.0], [0.0, 11.302, 0.0], [0.0, 0.0, 31.95]], "symbols": ["Ge", "Ge", "Ge", "Ge", "Ge", "Ge", "Ge", "Ge", "Ge", "Ge", "Ge", "Ge", "Ge", "Ge", "Ge", "Ge", "Ge", "Ge", "Ge", "Ge", "Ge", "Ge", "Ge", "Ge", "Ge", "Ge", "Ge", "Ge", "Ge", "Ge", "Ge", "Ge", "Ge", "Ge", "Ge", "Ge", "Ge", "Ge", "Ge", "Ge", "Ge", "Ge", "Ge", "Ge", "Ge", "Ge", "Ge", "Ge", "Ge", "Ge", "Ge", "Ge", "Ge", "Ge", "Ge", "Ge", "Ge", "Ge", "Ge", "Ge", "Ge", "Ge", "Ge", "Ge", "Al", "As", "Al", "As", "Al", "As", "Al", "As", "Al", "As", "Ga", "As", "Ga", "As", "Al", "As", "Al", "As", "Ga", "As", "Ga", "As", "Al", "As", "Ga", "As", "Ga", "P", "Ga", "As", "Ga", "As", "Al", "As", "Al", "As", "Al", "As", "Al", "As", "Al", "As", "Ga", "As", "Ga", "As", "Al", "As", "Al", "As", "Ga", "As", "Ga", "As", "Al", "As", "Ga", "As", "Ga", "P", "Ga", "As", "Ga", "As"], "positions_A": [[0.0, 0.0, 0.999], [0.0, 1.413, 2.998], [1.998, 2.826, 2.998], [1.998, 4.238, 0.999], [0.0, 0.0, 4.996], [0.0, 1.413, 6.994], [1.998, 2.826, 6.994], [1.998, 4.238, 4.996], [0.0, 0.0, 8.993], [0.0, 1.413, 10.991], [1.998, 2.826, 10.991], [1.998, 4.238, 8.993], [0.0, 0.0, 12.99], [0.0, 1.413, 14.988], [1.998, 2.826, 14.988], [1.998, 4.238, 12.99], [0.0, 5.651, 0.999], [0.0, 7.064, 2.998], [1.998, 8.477, 2.998], [1.998, 9.889, 0.999], [0.0, 5.651, 4.996], [0.0, 7.064, 6.994], [1.998, 8.477, 6.994], [1.998, 9.889, 4.996], [0.0, 5.651, 8.993], [0.0, 7.064, 10.991], [1.998, 8.477, 10.991], [1.998, 9.889, 8.993], [0.0, 5.651, 12.99], [0.0, 7.064, 14.988], [1.998, 8.477, 14.988], [1.998, 9.889, 12.99], [3.996, 0.0, 0.999], [3.996, 1.413, 2.998], [5.994, 2.826, 2.998], [5.994, 4.238, 0.999], [3.996, 0.0, 4.996], [3.996, 1.413, 6.994], [5.994, 2.826, 6.994], [5.994, 4.238, 4.996], [3.996, 0.0, 8.993], [3.996, 1.413, 10.991], [5.994, 2.826, 10.991], [5.994, 4.238, 8.993], [3.996, 0.0, 12.99], [3.996, 1.413, 14.988], [5.994, 2.826, 14.988], [5.994, 4.238, 12.99], [3.996, 5.651, 0.999], [3.996, 7.064, 2.998], [5.994, 8.477, 2.998], [5.994, 9.889, 0.999], [3.996, 5.651, 4.996], [3.996, 7.064, 6.994], [5.994, 8.477, 6.994], [5.994, 9.889, 4.996], [3.996, 5.651, 8.993], [3.996, 7.064, 10.991], [5.994, 8.477, 10.991], [5.994, 9.889, 8.993], [3.996, 5.651, 12.99], [3.996, 7.064, 14.988], [5.994, 8.477, 14.988], [5.994, 9.889, 12.99], [7.944, 11.26, 16.987], [7.986, 1.403, 18.969], [1.999, 2.82, 18.975], [1.997, 4.239, 16.985], [7.989, 0.005, 20.974], [7.985, 1.401, 22.982], [1.999, 2.816, 22.977], [1.998, 4.24, 20.976], [7.991, 5.654, 16.985], [7.985, 7.077, 18.973], [1.999, 8.477, 18.98], [1.998, 9.895, 16.985], [7.984, 5.665, 20.974], [7.986, 7.077, 22.978], [1.998, 8.478, 22.973], [1.997, 9.892, 20.976], [4.044, 11.257, 16.986], [4.001, 1.401, 18.968], [5.991, 2.827, 18.983], [5.995, 4.239, 16.984], [4.0, 11.302, 20.972], [4.002, 1.399, 22.982], [5.992, 2.82, 22.971], [5.994, 4.239, 20.978], [3.998, 5.652, 16.986], [4.003, 7.076, 18.974], [5.993, 8.508, 18.943], [5.995, 9.883, 16.985], [4.004, 5.663, 20.974], [4.002, 7.076, 22.978], [5.992, 8.506, 23.009], [5.995, 9.89, 20.976], [7.944, 11.26, 24.968], [7.986, 1.403, 26.951], [1.999, 2.82, 26.956], [1.997, 4.239, 24.966], [7.989, 0.005, 28.955], [7.985, 1.401, 30.963], [1.999, 2.816, 30.958], [1.998, 4.24, 28.957], [7.991, 5.654, 24.966], [7.985, 7.077, 26.954], [1.999, 8.477, 26.961], [1.998, 9.895, 24.966], [7.984, 5.665, 28.955], [7.986, 7.077, 30.959], [1.998, 8.478, 30.954], [1.997, 9.892, 28.958], [4.044, 11.257, 24.967], [4.001, 1.401, 26.949], [5.991, 2.827, 26.964], [5.995, 4.239, 24.965], [4.0, 11.302, 28.953], [4.002, 1.399, 30.963], [5.992, 2.82, 30.952], [5.994, 4.239, 28.959], [3.998, 5.652, 24.967], [4.003, 7.076, 26.955], [5.993, 8.508, 26.924], [5.995, 9.883, 24.966], [4.004, 5.663, 28.956], [4.002, 7.076, 30.959], [5.992, 8.506, 30.99], [5.995, 9.89, 28.957]]}, "superlattice_after_relaxing": {"cell_A": [[7.992, 0.0, 0.0], [0.0, 11.302, 0.0], [0.0, 0.0, 31.95]], "symbols": ["Ge", "Ge", "Ge", "Ge", "Ge", "Ge", "Ge", "Ge", "Ge", "Ge", "Ge", "Ge", "Ge", "Ge", "Ge", "Ge", "Ge", "Ge", "Ge", "Ge", "Ge", "Ge", "Ge", "Ge", "Ge", "Ge", "Ge", "Ge", "Ge", "Ge", "Ge", "Ge", "Ge", "Ge", "Ge", "Ge", "Ge", "Ge", "Ge", "Ge", "Ge", "Ge", "Ge", "Ge", "Ge", "Ge", "Ge", "Ge", "Ge", "Ge", "Ge", "Ge", "Ge", "Ge", "Ge", "Ge", "Ge", "Ge", "Ge", "Ge", "Ge", "Ge", "Ge", "Ge", "Al", "As", "Al", "As", "Al", "As", "Al", "As", "Al", "As", "Ga", "As", "Ga", "As", "Al", "As", "Al", "As", "Ga", "As", "Ga", "As", "Al", "As", "Ga", "As", "Ga", "P", "Ga", "As", "Ga", "As", "Al", "As", "Al", "As", "Al", "As", "Al", "As", "Al", "As", "Ga", "As", "Ga", "As", "Al", "As", "Al", "As", "Ga", "As", "Ga", "As", "Al", "As", "Ga", "As", "Ga", "P", "Ga", "As", "Ga", "As"], "positions_A": [[0.005, 0.023, 1.048], [-0.001, 1.511, 2.996], [1.998, 2.925, 3.005], [1.999, 4.266, 0.964], [-0.0, 0.085, 4.99], [-0.001, 1.496, 6.991], [1.998, 2.909, 7.006], [1.998, 4.321, 5.008], [-0.0, 0.084, 8.99], [0.001, 1.498, 10.985], [1.997, 2.915, 11.009], [1.997, 4.322, 9.005], [-0.0, 0.098, 12.985], [-0.011, 1.42, 15.034], [1.998, 2.822, 14.957], [1.996, 4.329, 13.017], [-0.001, 5.674, 1.046], [0.002, 7.161, 2.993], [1.998, 8.578, 3.01], [1.999, 9.911, 0.966], [0.0, 5.736, 4.989], [0.0, 7.148, 6.99], [1.998, 8.561, 7.006], [1.998, 9.975, 5.01], [-0.001, 5.735, 8.989], [0.001, 7.145, 10.988], [1.998, 8.56, 11.005], [1.998, 9.972, 9.004], [-0.003, 5.753, 12.994], [-0.006, 7.097, 15.036], [1.993, 8.5, 14.949], [1.999, 9.986, 12.998], [3.991, 0.025, 1.044], [3.997, 1.512, 2.994], [5.994, 2.926, 3.007], [5.993, 4.266, 0.968], [3.996, 0.085, 4.989], [3.996, 1.496, 6.991], [5.994, 2.91, 7.004], [5.994, 4.323, 5.009], [3.996, 0.084, 8.99], [3.995, 1.5, 10.984], [5.994, 2.911, 11.003], [5.994, 4.321, 9.002], [3.995, 0.1, 12.984], [4.007, 1.419, 15.034], [5.993, 2.843, 14.942], [5.996, 4.334, 13.0], [3.997, 5.675, 1.048], [3.994, 7.162, 2.995], [5.994, 8.57, 3.007], [5.993, 9.921, 0.971], [3.995, 5.736, 4.99], [3.996, 7.147, 6.991], [5.994, 8.561, 7.008], [5.994, 9.974, 5.009], [3.996, 5.734, 8.99], [3.994, 7.145, 10.989], [5.994, 8.557, 11.019], [5.993, 9.971, 9.013], [3.998, 5.746, 12.993], [4.001, 7.105, 15.024], [5.998, 8.53, 14.998], [5.992, 9.99, 13.016], [7.938, 11.216, 16.985], [7.988, 1.321, 18.991], [2.001, 2.729, 18.976], [2.004, 4.184, 17.003], [7.99, -0.075, 20.987], [7.986, 1.326, 22.987], [1.999, 2.738, 22.967], [1.999, 4.163, 20.969], [7.994, 5.604, 16.985], [7.984, 6.992, 18.995], [2.001, 8.385, 18.982], [1.998, 9.844, 17.006], [7.985, 5.587, 20.99], [7.986, 7.001, 22.988], [1.998, 8.4, 22.967], [1.996, 9.814, 20.972], [4.051, 11.212, 16.984], [4.0, 1.316, 18.991], [5.99, 2.738, 18.981], [5.989, 4.188, 17.0], [4.0, 11.221, 20.989], [4.001, 1.325, 22.989], [5.992, 2.741, 22.962], [5.994, 4.162, 20.972], [3.996, 5.626, 16.954], [4.004, 6.988, 18.989], [5.991, 8.421, 18.944], [5.995, 9.823, 17.004], [4.004, 5.587, 20.986], [4.001, 7.0, 22.984], [5.992, 8.428, 22.999], [5.996, 9.813, 20.971], [7.945, 11.184, 24.966], [7.986, 1.321, 26.95], [1.998, 2.734, 26.929], [1.997, 4.161, 24.95], [7.988, -0.089, 28.946], [7.994, 1.361, 30.929], [1.997, 2.793, 30.946], [1.998, 4.159, 28.913], [7.991, 5.573, 24.967], [7.983, 7.001, 26.949], [1.998, 8.398, 26.938], [1.998, 9.821, 24.951], [7.985, 5.575, 28.942], [7.987, 7.014, 30.932], [2.0, 8.431, 30.95], [1.995, 9.806, 28.931], [4.044, 11.179, 24.965], [4.001, 1.32, 26.947], [5.991, 2.744, 26.941], [5.996, 4.161, 24.95], [4.001, 11.208, 28.946], [3.994, 1.363, 30.928], [5.995, 2.784, 30.955], [5.994, 4.153, 28.929], [3.998, 5.574, 24.968], [4.005, 7.002, 26.95], [5.993, 8.435, 26.892], [5.995, 9.811, 24.944], [4.003, 5.573, 28.942], [4.001, 7.012, 30.933], [5.992, 8.452, 30.97], [5.996, 9.801, 28.919]]}, "run_times": ["r²SCAN+rVV10 relaxation of a strained layer in VASP, 2 runs (4 to 32 atoms): 121 to 1,818 s each on 16 vCPUs (AMD EPYC).", "r²SCAN and HSE06 levels of a strained layer in VASP, 2 runs (4 to 32 atoms): 413 to 1,397 s each on 16 vCPUs (AMD EPYC, Intel Xeon).", "r²SCAN levels of a strained layer, without and with spin–orbit coupling, in VASP, 2 runs (4 to 32 atoms): 45 to 361 s each on 16 vCPUs (AMD EPYC).", "r²SCAN relaxation of the superlattice in VASP (128 atoms): 1,802 s on 60 vCPUs (AMD EPYC)."]}